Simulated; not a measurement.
{"formula": "Na3Cd2SbO6", "space_group": "C2/m", "property": "spin–orbit splittings at the band edges", "method": {"name": "r²SCAN with spin–orbit coupling", "program": "dft", "known_error": "In our tests on 11 semiconductors with no atom heavier than tellurium, r²SCAN's split-off energies were typically 5% under the measured ones (in Carrier and Wei, arXiv:cond-mat/0403409), while its gaps are usually too narrow, and its spin splittings have had only one test against measurement (Sakano et al., arXiv:1205.3005)."}, "notes": ["The bands, and so the gap, were made self-consistent with spin–orbit coupling, with no atom moved.", "The crystal has an inversion, which with time reversal keeps every level twofold, so no band's spins are split.", "Coordinates of k are in the reciprocal axes of the conventional cell.", "The remaining notes are on the crystal's structure and ground state.", "The gap of an oxide of Zn, Cd, In or tetravalent Sn in r²SCAN is often half the real one."], "structure": {"cell": {"a": 5.693, "b": 9.811, "c": 5.739, "beta": 109.93}, "sites": [["Na", "2a", 0, 0, 0], ["Na", "4g", 0, 0.3312, 0], ["Cd", "4h", 0, 0.1667, 0.5], ["Sb", "2d", 0, 0.5, 0.5], ["O", "4i", 0.2793, 0, 0.7095], ["O", "8j", 0.2183, 0.3532, 0.7171]], "relaxed_in": "r²SCAN", "starting_structure": "a calculated one, made by putting other elements into a structure from the Materials Project or the Crystallography Open Database and relaxing it with the learned potential PET-OMat"}, "values": {"r²SCAN_gap_without_the_coupling_eV": 2.18, "r²SCAN_gap_with_the_coupling_eV": 2.18, "valence_top_at": "near k = (0.3, 0, 0.38)", "conduction_bottom_at": "Γ", "valence_spin_splitting_meV": 0, "valence_spin_splitting_coefficient_α_eV_Å": 0, "conduction_spin_splitting_meV": 0, "conduction_spin_splitting_coefficient_α_eV_Å": 0}, "ground_state": {"method": "r²SCAN", "program": "dft", "energy_above_hull_meV_per_atom": 0, "magnetic_order": "none"}, "notes_on_the_results": {"notes": ["Without the coupling, neither edge is a threefold level that lies clear of the other bands, so no split-off energy is given."]}, "run_times": {"this_property": ["r²SCAN+SOC single point with band energies (12 atoms, 63 k-points, with a search for the band edges over many further k-points): 15 s on 16 vCPUs (AMD EPYC)."]}}